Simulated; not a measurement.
{"formula": "Na3Mn2TiSe6", "space_group": "C2/m", "property": "Bader charges", "method": {"name": "r²SCAN, with Bader's analysis of the density", "program": "our DFT code", "known_error": "In our tests on over 100 crystals, our DFT code's and VASP's mean charges of an element differed by 0.01 e in the median, and by about 0.3 e at most, in perchlorates, where our DFT code's match a calculation with all the electrons."}, "notes": ["A Bader charge is not an oxidation state: in a salt it's usually smaller, and in an alloy it also counts how the atoms share the space.", "Our own script averages the atoms' charges, and gives any maximum of the density on a bond between two like atoms of a non-metal or metalloid to those atoms.", "Electrons between the atoms, as in an electride, count as an atom's unless the density has a maximum there.", "The remaining notes are on the crystal's structure and ground state.", "Without a U, r²SCAN can turn an insulating sulfide or selenide with moments into a metal, as r²SCAN did GaV₄S₈ in our tests, though most such metals had no gap in HSE06 either.", "r²SCAN can give a metal moments that are too large, or that the real one lacks, and can choose the wrong order."], "caution": "The crystal's structure or ground state is in some doubt; see the notes after the results.", "values": {"mean_charges_e": {"Na": 0.85, "Mn": 1.22, "Ti": 1.78, "Se": -1.13}, "mean_basin_volumes_Å3": {"Na": 9.4, "Mn": 11.9, "Ti": 9.9, "Se": 33.0}}, "structure": {"cell": {"a": 6.57, "b": 11.554, "c": 7.175, "beta": 107.52}, "sites": [["Na", "2a", 0, 0, 0], ["Na", "4g", 0, 0.33, 0], ["Mn", "4h", 0, 0.1654, 0.5], ["Ti", "2d", 0, 0.5, 0.5], ["Se", "4i", 0.2486, 0, 0.7127], ["Se", "8j", 0.2358, 0.3376, 0.7092]], "relaxed_in": "r²SCAN", "starting_structure": "a calculated one from the Alexandria database"}, "ground_state": {"method": "r²SCAN", "program": "our DFT code", "energy_above_hull_meV_per_atom": 5, "magnetic_order": "ferromagnetic", "kind_of_order_is_decided_in_this_method": false}, "notes_on_the_results": {"notes": ["The remaining notes are on the crystal's structure and ground state.", "The magnetic order is undecided, since the lowest states are too close to rank with confidence."]}, "run_times": {"this_property": ["Our DFT code, r²SCAN single point with Bader charges (12 atoms, 8×8×8 k-mesh, spin-polarised): 2.1 min on 16 vCPUs (Intel Xeon)."]}}